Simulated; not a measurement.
{"formula": "Ca4LaO(BO3)3", "space_group": "Cm", "property": "point defect", "of": {"defect": "Ca on La's site"}, "method": {"name": "r²SCAN supercell at one k-point, searched from several starting structures in PBEsol, relaxed in VASP, given its energies by single points in our DFT code, corrected for its size, and set against HSE06's band edges", "program": "VASP 6.6.1 for the supercells' structures, with our DFT code for their energies, our DFT code for the band edges and the permittivity, and pydefect 0.10.1 for the correction", "known_error": "This sort of defect wasn't checked systematically, but donors' levels deeper than 0.1 eV were 0.4 eV from measured ones on average, and anion vacancies' 0.6 eV, and localised holes were up to 0.8 eV too deep; formation energies were 0.5 eV off for Schottky and Frenkel pairs, nearly all in halides, and a like calculation of neutral oxygen vacancies was 0.8 eV off. All those tests but the oxygen vacancies' had VASP's energies for the supercells, and not our DFT code's. The cells weren't relaxed again in our DFT code, which would usually change the energies only slightly. A capture's relaxation and emission peak are more sensitive to that."}, "notes": ["Charges from +1 to −1 were calculated, in a supercell of 72 atoms whose images lie 9.8 Å apart. There, at one mean-value k-point, away from Γ, VASP relaxed ten defect structures with PBEsol, and then, with r²SCAN, the best at each charge that the defect held. A relaxation stops, often at its first step in the second functional, once it is predicted to gain under 4 meV more in the first or 8 meV in the second, and that gain is counted. One that runs out of steps may have up to 50 meV left. The size correction (after Kumagai and Oba) uses a static permittivity of 8.8 to 14.7 by axis.", "The remaining notes are on the crystal's structure and ground state.", "The gap in r²SCAN is typically 20 to 30% too narrow, by our tests."], "caution": "Some of these results are doubtful; see the notes after them.", "structure": {"cell": {"a": 8.147, "b": 16.047, "c": 3.628, "beta": 101.4}, "sites": [["Ca", "4b", 0, 0.1144, 0], ["Ca", "4b", 0.1287, 0.3186, 0.3381], ["La", "2a", 0.3532, 0, 0.6652], ["B", "2a", 0.7412, 0, 0.3764], ["B", "4b", 0.3128, 0.1958, 0.7578], ["O", "2a", 0.1734, 0, 0.0818], ["O", "2a", 0.5683, 0, 0.279], ["O", "4b", 0.1601, 0.1687, 0.5588], ["O", "4b", 0.322, 0.2707, 0.9453], ["O", "4b", 0.326, 0.4252, 0.4247], ["O", "4b", 0.4554, 0.1485, 0.7631]], "relaxed_in": "r²SCAN", "starting_structure": "a measured one from the Crystallography Open Database"}, "values": {"host_band_gap_eV": 6.06, "stable_charges": [0, -1], "further_charges_may_be_stable": true, "transition_levels": [{"charges": "0/-1", "above_valence_band_eV": 1.34, "below_conduction_band_eV": 4.71, "kind": "hole localised at the defect"}], "formation_energy_with_fermi_level_at_valence_band_top_eV": {"0": 1.1, "-1": 2.45}, "formation_energy_with_fermi_level_in_mid_gap_eV": -0.58, "growth_for_these_energies": {"favours_the_defect": "most", "chemical_potentials_from_elements_at_0_K_eV": {"Ca": -5.37, "La": -7.56}, "in_equilibrium_with": ["O₂ gas at 1000 K and 1 bar", "solid Ca₃(BO₃)₂ from the Materials Project", "solid La₂₆O₂₇(BO₃)₈ from the Materials Project", "solid Ca₃La₃(BO₃)₅ from the Materials Project"]}, "opposite_growth": {"chemical_potentials_from_elements_at_0_K_eV": {"Ca": -1.66, "La": -2.0}, "in_equilibrium_with": ["solid Ca₃(BO₃)₂ from the Materials Project", "solid La₂₆O₂₇(BO₃)₈ from the Materials Project", "solid Ca₃La₃(BO₃)₅ from the Materials Project", "solid LaB₆ from the Materials Project"], "adds_to_formation_energy_eV": 1.85}, "unpaired_electrons": {"0": 1, "-1": 0}, "capture_of_a_carrier": {"charge_before": 0, "captures": "electron", "zero_phonon_line_eV": 4.71, "relaxation_energy_eV": 1.29, "mean_phonon_energy_meV": 78, "huang_rhys_factor": 16.7, "classical_barrier_to_nonradiative_capture_eV": 2.26, "emission_peak_if_radiative_eV": 3.42, "emission_width_at_300_K_eV": 0.78}}, "ground_state": {"method": "r²SCAN", "program": "our DFT code", "energy_above_hull_meV_per_atom": 1, "magnetic_order": "none"}, "notes_on_the_results": {"notes": ["Aligned by the mean electrostatic potential, HSE06's valence-band top lies 0.78 eV below r²SCAN's, and its conduction-band bottom 0.33 eV above r²SCAN's, whose gap is 4.95 eV with the supercell's settings. Unless it is said below, a deep level stays put while those edges move, so its depth changes by that edge's shift.", "The formation energies and levels are from single points in our DFT code with r²SCAN, at the same k-point, on the structures that VASP relaxed: the perfect cell's and the defect's at charges of +1, 0 and −1, and also as the trapped hole distorts it. The elements' energies are our DFT code's too, as the chemical potentials are. The structures, the spins, the orbitals that decide which states count and the relaxation that follows a capture are VASP's. So are r²SCAN's own gap and band edges above, and the energy by which the perfect crystal traps a carrier, which therefore compares only roughly with the energies here.", "At the level (0/−1) the hole is localised on a single O (one with 1 B, 3 Ca and 1 La neighbours). Its energy is taken from the orbital that it empties, in the distorted cell with that orbital filled, since r²SCAN would spread it out, and moves with the valence-band top from r²SCAN to HSE06. It isn't known whether the defect can turn positive, since no starting structure put a second hole into the first one's distortion.", "At a charge of −1, it has 6 O at 2.31 to 2.45 Å, where La had 6 O at 2.30 to 2.55 Å. At a charge of 0 the defect has the localised hole. 67% of its orbital is on one O, with 25% in all on two more O nearby. The first O's bond to B, of 1.37 Å, hardly changes, its 3 bonds to Ca, of 2.37 to 2.92 Å, lengthen by between 0.06 and 0.20 Å, and its bond to La, of 2.50 Å, lengthens by 0.19 Å.", "These energies put the crystal 1 meV per atom above its competing phases of other formulas, which is within the functional's error, so it is taken as level with them, which narrows the chemical potentials' range or fixes them.", "At a charge of 0 the defect can capture an electron from the conduction-band bottom, which frees 4.71 eV. The atoms then move, by 3.0 amu^½ Å in mass-weighted distance, and give 1.29 eV to phonons, so the emission peaks at 3.42 eV. Of that relaxation, 0.44 eV is the correction for the cell's size, mostly for the ions' polarisation beyond it. The motion and its forces are only those within the cell. By the forces that set off that motion, the phonons' mean energy is 78 meV, and so the Huang–Rhys factor is 17. That makes the band 0.75 eV wide at half its height in the cold, and 0.78 eV at 300 K. The two states' parabolas cross 2.3 eV up, which is the classical barrier to capture without light. Any error in HSE06's gap passes into these energies. Stiff modes rule the phonons' mean energy, so the Huang–Rhys factor is a lower bound. The electron is taken from its band's edge, though by this method it first traps itself in this crystal, by 0.71 eV, which would lower the zero-phonon line by as much. In our tests in GaN, this method's emission peaks were 0.15 to 0.9 eV too low.", "Much of the conduction-band bottom lies on La, whose 4f levels r²SCAN misplaces, so the defect's levels are less sure than usual.", "By this method a hole also traps itself in the perfect crystal, by 0.88 eV, so no more than the rest of its depth binds it to the defect.", "With the Fermi level at the valence-band top, the formation energy is 2.16 eV at a charge of +1. By these runs that charge is never stable, and in a larger cell the defect may not keep it.", "O₂ is taken as no richer than at 1000 K and 1 bar, and all else is at 0 K. With the Fermi level less than 3.61 eV below the conduction-band bottom its energy is below zero, so it would form until it had pushed the Fermi level back.", "Only the nearest neighbours are listed, so longer bonds may be left out. HSE06 often makes so wide a gap too narrow, by a few tenths of an eV or, in the widest, by over 2 eV, so levels may lie further from one edge or both than is given, and one just inside the true gap may be missed. The edges' error also passes into the formation energies of charged states, and of those with a shallow or localised carrier."]}, "run_times": {"this_property": ["Our DFT code, r²SCAN single point (18 atoms, 48 k-points): 15 s on 4 vCPUs (AMD EPYC).", "Our DFT code, HSE06 single point (18 atoms, 24 k-points): 41 s on 16 vCPUs (AMD EPYC).", "Our DFT code, r²SCAN single point with band energies (18 atoms, 81 k-points, bands at 4 k-points): 18 s on 4 vCPUs (AMD EPYC).", "Our DFT code, r²SCAN DFPT Γ-point phonons, permittivity and Born charges with their ground state (18 atoms, 48 k-points, further k-points of its own for the field's response): 48 s on 16 vCPUs (AMD EPYC).", "pydefect, finite-size charge corrections, 20 runs: 2 to 6 s each on 4 vCPUs, summing to 67 s.", "Our DFT code, r²SCAN single point, 5 runs (72 atoms, 1 k-point): from 26 s to 67 s (spin-polarised) on 4 vCPUs (Intel Xeon), summing to 3.4 min.", "Our DFT code, r²SCAN single point with band energies (18 atoms, 81 k-points, bands at 14 k-points): 38 s on 4 vCPUs (Intel Xeon).", "Its runs, timed or not, include those on the perfect crystal, and any on an element, but not those behind its hull of competing phases."]}}